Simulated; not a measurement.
{"formula": "TiTa2Rh9", "space_group": "P4/mmm", "property": "orbital make-up of the electronic states", "method": {"name": "r²SCAN, with Löwdin's projections of the states", "program": "our DFT code", "known_error": "In our tests on 61 crystals, our DFT code and VASP agreed within 0.05 eV on a centre and 1 point on a share nine times in ten, but another choice of orbitals often changes a share by 10 to 60% of itself, and typically moves a centre by 0.1 eV, or by 0.3 for an early metal's d and 0.7 for a metal's p."}, "notes": ["Our DFT code projects the states on free atoms' orbitals, made orthogonal by Löwdin's method, and our own script averages over energy, so counts and shares are approximate.", "A shell's centre is the mean energy of the middle 80% of its filled states, over all its element's atoms, and its marks are the means around their 10% and 90% points. Its count includes its share of the bonds, so a formally empty shell has one too.", "Energies are from the Fermi level, and states are counted down to −12 eV, or −17 for Ti 3d and Ta 5d. A shell may have gaps between its marks, so its centre is a mean and needn't be a level. Weight in a distant band can pull a mark far out, and the centre too.", "Densities of states are of both spins, and are converged to about 5%, except beside narrow peaks and in dips. Those at the Fermi level are averaged over about 0.1 eV, so beside a steep edge they take in its tail.", "The rest of the states lies in shells that aren't named, such as most elements' outer s, or in no orbital, as between the atoms. Most metals' empty p shells aren't projected on, so their neighbours' counts and shares take in part of that weight.", "These states are calculated without spin–orbit coupling, which would split Ta 5d."], "values": {"filled_shells": {"Ti 3d": {"electrons_per_atom": 2.7, "centre_eV": -2.35, "lower_mark_eV": -4.8, "upper_mark_eV": -0.5}, "Ta 5d": {"electrons_per_atom": 3.7, "centre_eV": -3.3, "lower_mark_eV": -5.5, "upper_mark_eV": -0.8}, "Rh 4d": {"electrons_per_atom": 8.2, "centre_eV": -2.97, "lower_mark_eV": -5.1, "upper_mark_eV": -0.9}}, "states_at_the_fermi_level_per_eV_per_atom": 0.52, "mean_states_per_eV_per_atom_in_ranges_from_the_fermi_level": {"−1.5 to 0 eV": 1.12, "−0.3 to 0 eV": 0.62, "0 to 0.3 eV": 0.5, "0 to 1.5 eV": 0.43}, "shares_at_the_fermi_level_percent": {"Rh 4d": 72, "Ta 5d": 8, "Ti 3d": 6, "the rest": 14}, "states_at_the_fermi_level_per_eV_per_atom_of_its_element": {"Ti 3d": 0.34, "Ta 5d": 0.25, "Rh 4d": 0.5}}, "structure": {"cell": {"a": 3.852, "c": 11.542}, "sites": [["Ti", "1a", 0, 0, 0], ["Ta", "2g", 0, 0, 0.3307], ["Rh", "1c", 0.5, 0.5, 0], ["Rh", "2e", 0, 0.5, 0.5], ["Rh", "2h", 0.5, 0.5, 0.333], ["Rh", "4i", 0, 0.5, 0.1654]], "relaxed_in": "r²SCAN", "starting_structure": "a calculated one from the Alexandria database"}, "ground_state": {"method": "r²SCAN", "program": "our DFT code", "energy_above_hull_meV_per_atom": 2, "magnetic_order": "none"}, "notes_on_the_results": {"notes": ["Within 1.5 eV of the Fermi level the density of states, per eV and atom and averaged over about 0.1 eV, is highest (1.67) at −1.40 eV. Within 1.5 eV of the Fermi level it is lowest (0.15) at +1.20 eV."]}, "run_times": {"this_property": ["Our DFT code, r²SCAN single point with density of states (12 atoms, 243 k-points, 1,734-point k-mesh for the density of states): 14 s on 16 vCPUs (AMD EPYC)."]}}